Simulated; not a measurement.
{"formula": "CoN", "space_group": "F-43m", "property": "phonon-limited electrical resistivity", "method": {"name": "An attempt at harmonic phonons and their coupling to each spin's electrons by linear response in PBEsol, without spin–orbit coupling", "program": "dft", "known_error": "It leaves out magnons and disorder of the spins, and in our tests it gave 0.24 to 0.79 times the measured resistivities of seven magnets that are ordered at 300 K, and Fe's current a polarisation of 21%, against 77% measured in a film (arXiv:2412.20531)."}, "notes": ["It's in PBEsol since the DFT code's linear response in r²SCAN doesn't take magnets.", "The remaining notes are on the crystal's structure and ground state.", "r²SCAN can give a metal moments that are too large, or that the real one lacks, and can choose the wrong order.", "r²SCAN puts the magnetic metals Cr, Fe and Co too low in energy beside many of their compounds, so this crystal's energy above the hull may be too high."], "caution": "The crystal's structure or ground state is in some doubt; see the notes after the results.", "structure": {"cell": {"a": 4.252}, "sites": [["Co", "4a", 0, 0, 0], ["N", "4c", 0.25, 0.25, 0.25]], "relaxed_in": "r²SCAN", "starting_structure": "a calculated one from the Materials Project"}, "values": {"resistivity_300K_microohm_cm": null}, "ground_state": {"method": "r²SCAN", "program": "dft", "energy_above_hull_meV_per_atom": 119, "magnetic_order": "antiferromagnetic"}, "notes_on_the_results": {"notes": ["No value is given. PBEsol loses its moments, so the response would be of another state than the ground state's. Either state may be the real one.", "The remaining notes are on the crystal's structure and ground state.", "In its magnetic order, a distortion strains the crystal by up to 1.9%, which is averaged out in the structure that is given."]}, "run_times": {"this_property": ["PBEsol single point (4 atoms, 216 k-points, spin-polarised): 7 s on 4 vCPUs (AMD EPYC).", "PBEsol relaxation, 2 runs (4 atoms): 8 s (972 k-points, 6 steps) and 30 s (5,324 k-points, 7 steps) on 4 vCPUs (AMD EPYC).", "PBEsol relaxation (4 atoms, 5,324 k-points, spin-polarised, 2 steps): 10 s on 16 vCPUs (AMD EPYC).", "Together these used 5.7 vCPU-minutes."]}}